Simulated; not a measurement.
{"property": "capture of carriers at a defect's level", "host": "wurtzite GaN", "formula": "GaN", "space_group": "P6_3mc", "defect": "Fe on a site of Ga next to an interstitial Be", "symbol": "Fe_Ga–Be_i", "level": "(+2/+1)", "method": "Every value is calculated by DFT, and not measured, in our plane-wave PAW DFT code. Each is under its method's name: the screened hybrid HSE06; DD-r²SCAN, which is r²SCAN with a share of 1/ε∞ = 0.184 of unscreened exact exchange; the middle-range hybrid HISS; or plain r²SCAN, whose gap is too narrow. The cell has 156 sites, on r²SCAN's lattice, with one mean-value k-point and smooth cutoffs centred on 480 eV (HSE06 and HISS) and 510 eV (DD-r²SCAN and r²SCAN). Each charge's start came from a search of many sites, shapes and spins in r²SCAN and HSE06, on an earlier build. HSE06 relaxed those starts. To find two states that a downhill path joins, one charge's structure is then given the other charge and relaxed. Each method relaxed both states at those spins, and followed each along the line through the minima, with closed shells kept unpolarised. Lower electronic states were searched for at both minima's structures, and not at the other points. The points take a looser SCF tolerance than the default, which moved a test's energy by under 0.2 meV. Where the carrier leaves its orbital on the defect, the difference of the two curves is extended as a straight line. Levels have Kumagai and Oba's correction (Phys. Rev. B 89, 195205), and count from that method's own band edges. The ions beyond the cell are added, as a second vibration that a point charge displaces, to the relaxation energies, Huang–Rhys factors, light, barriers and cross-sections. Cross-sections follow Alkauskas, Yan and Van de Walle (Phys. Rev. B 90, 075202), on each method's anharmonic curves. All take HSE06's electron–phonon coupling with the bands within 26 meV of the edge, uncorrected for the cell's charge, and a point charge's Sommerfeld factor at HSE06's harmonic mean mass. That analysis is by our own code. There is no spin–orbit coupling, dispersion term, vibrational entropy or narrowing of the gap by vibrations.", "lab_check": {"result": "This kind missed most of the marks that were set before it was compared with measurements. Only its levels passed. The figures are HSE06's, mostly for Si, Ge and GaN, and no gate oxide or silicon nitride was checked.", "levels": "Passed in HSE06 and DD-r²SCAN, and missed in the other two. 55 of 57 were found, and missed by 0.13 eV on average (10% of the gap), and by up to 0.67. DD-r²SCAN's missed by 0.13, HISS's by 0.18 and r²SCAN's by 0.28. Differences within a host missed by 0.14 eV, which is 90% of their mean size, though those over 0.2 eV had the right sign in 93% of pairs. The only three in oxides (Ga₂O₃ and ZnO) were all about 0.4 eV too shallow (34 to 71% of their depth). HSE06's gaps of GaN and AlN are 8% too narrow, and the other hybrids' 5 to 16% too wide. Oxides' gaps may be further off.", "relaxation_energies": "Missed. 20 were too large by 0.17 eV on average (53% of the measured mean), as an offset and not a factor, and the other hybrids' were larger still. In GaN about 0.07 eV of that comes from how the measured ones are defined. Changes within a host were good to 28%, and those over 0.1 eV had the right sign in 96% of pairs. Ten phonon energies were 37% too low, largely as they leave out the ions beyond the cell.", "light": "Missed. All 16 energies were too low, by 0.45 eV on average (17%; DD-r²SCAN's missed by 12% and HISS's by 11%) and by up to 1.3 in ZnO, though changes over 0.2 eV within a host all had the right sign. Ten widths in GaN were within 11% on average, but their order was unreliable.", "cross_sections": "Missed badly. 30 of 44 got a value. The 16 that release under three times their relaxation energy were off by a median factor of 10, and by up to 10⁵. The other 14 were off by a median factor of about 6,000, and by up to 10¹⁰ or more, nearly all too low, as were all 7 at attractive centres.", "barriers": "Missed. The cross-sections' own had a value for only 11, which missed by 0.02 eV on average, or as much as their size. Of the 16 classical barriers on the curves, 8 were under 0.1 eV, and the rest were 0.12 to 2.3 eV. So a high barrier or a small cross-section here doesn't show that the real capture is slow."}, "known_error": "A random sample, of 69 levels of 25 defects, was repeated in HSE06 in a cell about twice as large, at one k-point. In gaps over 2 eV the levels moved by 0.3% of the gap on average, the relaxation energies by 1.5% of their mean and the barriers by 5% of theirs. In narrower gaps those were 1.3%, 7% and 27%, the last mostly in a few cases. Cross-sections typically moved under twofold, but at worst by over 10⁵ (in Ge). By the later, fuller set of those repeats, about one in nine distances between the minima, and one in seven Huang–Rhys factors, moved by 10% or more. Searching 26 crossings in all coordinates changed their barriers by about 20% of their mean, and lowered 5 by over 0.1 eV. In a small cell, VASP's HSE06 repeated 172 sums of the two relaxation energies to 0.3% of their mean in the wider gaps, and to 0.5% in the narrower. In one more it ended in another electronic state, and was 55% higher. A barrier that rests on an extended curve is rough. Searching 61 defects again, with three times the random moves, found a lower state at 7 of their 183 stable charges (4%).", "definitions": "Q is the mass-weighted distance along the straight line from the higher charge's minimum (x = 0) to the lower's (x = 1). A charge's relaxation energy is its energy at the other's structure above its own minimum. Its phonon energy is from the cell's curvature along Q about that minimum, and its Huang–Rhys factor counts the phonons in its relaxation. A barrier on the curves is the least classical energy at which the two states meet, with the carrier at its band's edge. Tunnelling or a crossing off the line can make a real activation energy far lower, and a repulsive centre's field adds to it. Marcus's is (released − λ)²/4λ, for the mean relaxation energy λ, where the two are within twofold. A capture is inverted if it releases more than the final charge's relaxation energy. Light's energies are vertical ones, between the level and that band's edge. They're given where they lie in the gap and both charges keep the carrier on the defect, and don't show that it glows. A width is at half height, for a Gaussian. It takes one vibration along the line for all those in the cell, and so is narrower than they would give wherever soft and stiff ones both take part. A cross-section is for direct capture by many phonons alone, into one final structure, and is the coefficient over √(3kT/m), with the density-of-states mass. It leaves out capture through excited or hydrogen-like states, other vibrations, Auger capture and light, so a real one can be far larger. The carrier is taken to be in its band, though many oxides trap holes by themselves. A host's atom between the sites, with an empty site beside it, has sometimes just swung aside by about 1 Å, with its bonds whole. A small v is a vacancy.", "notes_with_values_in_HSE06_unless_they_name_another_method": ["Some of these results are doubtful; see the notes after them."], "band_gap_eV": {"HSE06": 3.21, "DD-r²SCAN": 3.69, "HISS": 4.06, "r²SCAN": 2.36}, "level_above_valence_band_eV": {"HSE06": 1.09, "DD-r²SCAN": 1.4, "HISS": 1.16, "r²SCAN": 0.79}, "distance_between_the_minima_u½Å": {"HSE06": 1.59, "DD-r²SCAN": 1.64, "HISS": 1.62, "r²SCAN": 1.61}, "longest_move_of_an_atom_Å": {"HSE06": 0.16, "DD-r²SCAN": 0.16, "HISS": 0.15, "r²SCAN": 0.17}, "part_of_each_relaxation_energy_from_ions_beyond_the_cell_eV": 0.14, "states": [{"charge": 2, "net_spin_μB": 5, "structure_in_HSE06": "One Be lies between the sites, with 3 N at 1.67 to 1.68 Å, 5 Ga at 2.26 to 2.61 Å and 1 Fe at 2.27 Å. One Fe lies on a 4-fold site of Ga, with 4 N at 1.89 to 2.04 Å and 1 Be at 2.27 Å. Those two atoms are 2.27 Å apart.", "relaxation_energy_eV": {"HSE06": 0.67, "DD-r²SCAN": 0.69, "HISS": 0.74, "r²SCAN": 0.6}, "phonon_energy_meV": {"HSE06": 43, "DD-r²SCAN": 43, "HISS": 45, "r²SCAN": 41}, "Huang_Rhys_factor": {"HSE06": 14.0, "DD-r²SCAN": 14.0, "HISS": 15.0, "r²SCAN": 13.0}}, {"charge": 1, "net_spin_μB": 4, "structure_in_HSE06": "One Be lies between the sites, with 3 N at 1.65 to 1.77 Å, 1 Fe at 2.23 Å and 4 Ga at 2.27 to 2.61 Å. One Fe lies 0.36 Å from a 4-fold site of Ga, with 4 N at 1.93 to 2.19 Å and 1 Be at 2.23 Å. Those two atoms are 2.23 Å apart.", "relaxation_energy_eV": {"HSE06": 0.66, "DD-r²SCAN": 0.69, "HISS": 0.73, "r²SCAN": 0.6}, "phonon_energy_meV": {"HSE06": 40, "DD-r²SCAN": 40, "HISS": 42, "r²SCAN": 37}, "Huang_Rhys_factor": {"HSE06": 14.0, "DD-r²SCAN": 15.0, "HISS": 16.0, "r²SCAN": 14.0}}], "electron_capture": {"reaction": "Fe_Ga–Be_i(+2) + e⁻ → Fe_Ga–Be_i(+1)", "centre": "attractive", "energy_released_eV": {"HSE06": 2.12, "DD-r²SCAN": 2.29, "HISS": 2.9, "r²SCAN": 1.57}, "Marcus's_barrier_eV": {"HSE06": 0.8, "DD-r²SCAN": 0.93, "HISS": 1.59, "r²SCAN": 0.4}, "emitted_light_eV": {"HSE06": 1.46, "DD-r²SCAN": 1.61, "HISS": 2.17, "r²SCAN": 0.98}, "its_width_at_0_K_eV": {"HSE06": 0.44, "DD-r²SCAN": 0.44, "HISS": 0.46, "r²SCAN": 0.41}, "absorbed_light_that_frees_the_carrier_eV": {"HSE06": 2.79, "DD-r²SCAN": 2.99, "HISS": 3.64, "r²SCAN": 2.18}, "doubts_on_the_cross_section": "In HSE06 the capture releases over three times its relaxation energy, where one vibration gives far too little, and other routes usually take over. An attractive centre often captures much faster through its hydrogen-like states.", "direct_multiphonon_cross_section_at_300_K_cm²": {"HSE06": 2.4e-21, "DD-r²SCAN": 2.3e-22, "HISS": "under 1e-24", "r²SCAN": 3.6e-18}, "in_HSE06": {"coupling_eV_per_u½Å": 0.019, "coupling_taken_at": "Fe_Ga–Be_i(+1)", "Sommerfeld_factor_at_300_K": 15.0, "coefficient_at_300_K_cm³_per_s": 6.1e-14, "cross_section_cm²": {"150 K": 8.4e-22, "450 K": 1.2e-20}, "its_activation_energy_near_300_K_eV": 0.08}}, "hole_capture": {"reaction": "Fe_Ga–Be_i(+1) + h⁺ → Fe_Ga–Be_i(+2)", "centre": "repulsive", "energy_released_eV": {"HSE06": 1.09, "DD-r²SCAN": 1.4, "HISS": 1.16, "r²SCAN": 0.79}, "barrier_on_the_curves_eV": {"HSE06": 0.07, "HISS": 0.06, "r²SCAN": 0.01}, "Marcus's_barrier_eV": {"HSE06": 0.07, "DD-r²SCAN": 0.18, "HISS": 0.06, "r²SCAN": 0.02}, "emitted_light_eV": {"HSE06": 0.42, "DD-r²SCAN": 0.7, "HISS": 0.42, "r²SCAN": 0.19}, "its_width_at_0_K_eV": {"DD-r²SCAN": 0.44}, "absorbed_light_that_frees_the_carrier_eV": {"HSE06": 1.75, "DD-r²SCAN": 2.09, "HISS": 1.89, "r²SCAN": 1.39}, "direct_multiphonon_cross_section_at_300_K_cm²": {"HSE06": 9.4e-20, "DD-r²SCAN": 7.8e-21, "HISS": 1.1e-19, "r²SCAN": 3.4e-19}, "its_range_among_the_hybrids_in_decades": 1.1, "in_HSE06": {"coupling_eV_per_u½Å": 0.003, "coupling_taken_at": "Fe_Ga–Be_i(+2)", "Sommerfeld_factor_at_300_K": 0.0056, "coefficient_at_300_K_cm³_per_s": 9.4e-13, "cross_section_cm²": {"150 K": 1.4e-20, "450 K": 2.5e-19}, "its_activation_energy_near_300_K_eV": 0.07}}, "agreement_between_methods": {"the_level_lies": {"in the gap's lower half": "HSE06, DD-r²SCAN, HISS and r²SCAN"}, "the_lower_barrier_on_the_curves_is": {"the hole's": "HSE06, DD-r²SCAN, HISS and r²SCAN"}, "the_electron's_capture_is": {"inverted": "HSE06, DD-r²SCAN, HISS and r²SCAN"}, "the_hole's_capture_is": {"inverted": "HSE06, DD-r²SCAN, HISS and r²SCAN"}, "range_of_λ_among_the_hybrids_as_percent_of_its_mean": 11}, "atoms_in_HSE06": {"orbital_that_takes_the_carrier": "By Löwdin's projections at x = 0.5 and one k-point, which can make like atoms differ, it has 87% on Fe1 (mostly d), and 0% on the half of the atoms that is furthest from the defect.", "bonds_and_near_distances_that_change_most_Å_from_+2_to_+1": ["N2–Fe1 2.037 → 2.189", "N1–Fe1 2.038 → 2.190", "Ga3–Be1 2.598 → 2.717", "N3–Be1 1.676 → 1.769", "N2–Ga5 2.113 → 2.031", "Ga4–N1 2.113 → 2.031"], "columns": "atom | place at x = 0, in Å from the defect's middle | move to x = 1, in Å | moments at x = 0 and 1, in μB | Bader charges likewise", "nearest_atoms": ["Be1 | 0.88 -0.51 -0.50 | -0.11 0.06 0.10 | 0.02 0.01 | 1.69 1.69", "Fe1 | -0.88 0.51 0.50 | -0.08 0.05 0.09 | 4.00 3.48 | 1.57 1.18", "N1 | -0.55 -1.34 -0.28 | -0.01 -0.06 -0.02 | 0.14 0.05 | -1.89 -1.92", "N2 | 0.89 1.15 -0.28 | 0.05 0.04 -0.01 | 0.14 0.05 | -1.89 -1.92", "N3 | 2.32 -1.34 -0.28 | -0.02 0.01 0.01 | 0.00 0.00 | -1.90 -1.88", "N4 | -2.38 1.37 -0.28 | -0.06 0.03 -0.04 | 0.18 0.09 | -1.66 -1.70", "N5 | -0.73 0.42 2.40 | 0.02 -0.01 0.10 | 0.18 0.09 | -1.66 -1.70", "Ga1 | 0.88 -2.54 0.50 | -0.01 0.00 -0.02 | 0.01 0.01 | 1.66 1.66", "Ga2 | 2.64 0.51 0.50 | -0.01 0.01 -0.02 | 0.01 0.01 | 1.66 1.66", "Ga3 | 2.49 -1.44 -2.31 | -0.02 0.01 0.03 | 0.00 0.00 | 1.67 1.67", "Ga4 | -2.30 -2.33 0.38 | 0.04 0.04 -0.01 | 0.01 0.01 | 1.69 1.70", "Ga5 | 0.88 3.16 0.38 | -0.01 -0.05 -0.01 | 0.01 0.01 | 1.69 1.70"]}, "curves_in_HSE06": {"columns": "x | Q in u½Å | the cell's energy in eV above its own minimum, of Fe_Ga–Be_i(+2) | of Fe_Ga–Be_i(+1). Brackets mark a point that the curve leaves out, as one charge's electrons are changing their state there or before it, and a dash one that wasn't obtained.", "points": ["-1.95 | -3.10 | 2.622 | (4.939)", "-1.47 | -2.34 | 1.420 | 3.389", "-0.99 | -1.58 | 0.618 | 2.155", "-0.50 | -0.80 | 0.151 | 1.195", "0.00 | 0.00 | 0.000 | 0.516", "0.25 | 0.40 | 0.035 | 0.287", "0.50 | 0.79 | 0.136 | 0.126", "0.75 | 1.19 | 0.301 | 0.031", "1.00 | 1.59 | 0.524 | 0.000", "1.53 | 2.43 | 1.176 | 0.135", "2.12 | 3.37 | 2.164 | 0.593", "2.73 | 4.34 | 3.449 | 1.394", "3.38 | 5.37 | (4.160) | 2.595"]}, "host_crystal": {"primitive_cell_Å": ["3.1839 0.0000 0.0000", "-1.5920 2.7574 0.0000", "0.0000 0.0000 5.1846"], "supercell_matrix": [[3, -1, 1], [-2, -3, 2], [1, -2, -2]], "nearest_image_Å": 12.6, "means_over_directions_in_r²SCAN": {"optical_permittivity": 5.43, "static_permittivity": 9.95, "mean_longitudinal_optical_phonon_meV": 91}, "masses_of_one_band_and_valley_in_HSE06": {"electron": {"density_of_states": 0.2, "harmonic_mean": 0.2}, "hole": {"density_of_states": 1.4, "harmonic_mean": 0.51}}}, "notes_on_the_results": {"notes_with_values_in_HSE06_unless_they_name_another_method": ["This Fe_Ga–Be_i(+2) lies 0.10 eV above the lowest that was found at that charge, and so is metastable. The level between the two charges' lowest states is at 1.19 eV from the valence band's edge."]}, "run_times": ["HSE06 relaxation and search for lower electronic states in our DFT code, 4 runs (157 atoms): 32 to 70 s each on one H100.", "HSE06 in our DFT code: both charges' relaxations, the points of both curves, and the searches for lower electronic states (157 atoms): 298 s on one H100.", "HSE06 relaxation of the perfect supercell, and band edges in the primitive cell, in our DFT code (156 atoms): 19 s on one H200.", "HSE06 electron–phonon couplings with the band edges in our DFT code (157 atoms): 158 s on one H100.", "DD-r²SCAN in our DFT code: both charges' relaxations, the points of both curves, and the searches for lower electronic states (157 atoms): 321 s on one H100.", "DD-r²SCAN relaxation of the perfect supercell, and band edges in the primitive cell, in our DFT code (156 atoms): 17 s on one H200.", "HISS in our DFT code: both charges' relaxations, the points of both curves, and the searches for lower electronic states (157 atoms): 431 s on one H100.", "HISS relaxation of the perfect supercell, and band edges in the primitive cell, in our DFT code (156 atoms): 28 s on one H200.", "r²SCAN in our DFT code: both charges' relaxations, the points of both curves, and the searches for lower electronic states (157 atoms): 1,178 s on 32 vCPUs (AMD EPYC 9755).", "r²SCAN relaxation of the perfect supercell, and band edges in the primitive cell, in our DFT code (156 atoms): 12 s on one H200."]}